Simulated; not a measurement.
{"material": "amorphous Sn₇₉Ge₁₆Ga₅ oxide", "nominal_atomic_percent": {"Ga": 1.68, "Ge": 5.38, "O": 66.39, "Sn": 26.55}, "how_its_cells_were_made": "The learned potential PET-MAD-S 1.6 cooled 6 melts of about 99 atoms (starting temperature 3200 to 3600 K) at 70 to 80 K/ps, with its pressure corrected to DFT's, to 45% of their starting temperature, and then to 300 K in a few ps. VASP, in r²SCAN+rVV10 without spin, then relaxed each glass's atoms and volume at 0 K. Springs kept the hot anions from pairing. So fast a quench leaves more disorder than a real glass has, and the composition may really crystallise or unmix.", "cell": "Number 2 of 6. One cell's values scatter about the glass's.", "atoms_in_the_cell": {"Ga": 2, "Ge": 5, "O": 65, "Sn": 26}, "structure": {"method": "A learned potential's quench, last relaxed in r²SCAN+rVV10 by our DFT code.", "cubic_cell_side_angstrom": 10.706, "positions_angstrom": {"Ga": [[2.97, 5.44, 5.41], [6.2, 7.64, 2.83]], "Ge": [[9.97, 6.14, 7.95], [4.41, 0.55, 10.39], [1.74, 7.16, 9.37], [9.99, 1.53, 1.38], [7.65, 9.34, 8.35]], "O": [[5.54, 6.24, 8.85], [8.89, 9.54, 7.08], [3.5, 1.94, 0.34], [4.78, 6.9, 1.69], [6.4, 3.02, 4.13], [8.01, 7.55, 3.73], [0.6, 5.73, 9.55], [0.85, 5.85, 2.16], [7.01, 6.03, 0.24], [1.22, 2.06, 9.08], [2.76, 0.98, 6.51], [7.04, 5.15, 6.73], [8.62, 1.71, 7.92], [4.05, 3.98, 4.91], [0.69, 7.21, 7.76], [6.2, 8.6, 8.93], [7.63, 0.2, 4.93], [9.32, 6.96, 6.42], [2.16, 8.39, 2.08], [8.78, 6.78, 9.03], [1.22, 5.15, 5.55], [4.52, 1.46, 8.8], [0.66, 10.08, 7.69], [6.24, 0.52, 10.34], [6.97, 3.48, 9.42], [9.75, 8.07, 1.48], [5.29, 9.09, 3.78], [2.0, 8.74, 6.0], [6.78, 0.03, 7.51], [3.0, 10.34, 9.65], [3.84, 2.05, 2.99], [8.46, 9.34, 9.94], [1.31, 2.63, 4.09], [6.41, 0.6, 2.32], [6.52, 7.98, 6.2], [9.98, 4.45, 7.34], [1.98, 3.88, 0.26], [9.09, 0.42, 2.5], [3.97, 10.22, 1.18], [4.43, 9.47, 6.84], [9.09, 2.37, 4.78], [5.8, 4.14, 1.28], [2.97, 6.47, 10.64], [6.05, 5.96, 3.84], [4.43, 4.22, 9.56], [2.52, 10.48, 3.82], [9.15, 5.48, 1.29], [10.5, 10.44, 5.15], [8.34, 2.72, 1.77], [0.98, 8.47, 10.24], [3.32, 4.52, 2.38], [5.0, 0.75, 4.97], [3.05, 6.77, 4.02], [9.15, 0.95, 10.66], [3.38, 3.56, 7.37], [0.19, 3.01, 1.84], [3.08, 7.97, 8.46], [7.03, 8.59, 1.34], [9.58, 3.69, 10.12], [0.18, 7.91, 4.32], [1.05, 0.72, 1.37], [4.22, 6.07, 6.63], [0.14, 2.12, 6.49], [5.93, 2.74, 6.97], [9.28, 5.21, 4.28]], "Sn": [[2.79, 6.43, 1.99], [10.65, 8.61, 6.39], [7.73, 4.11, 0.47], [9.81, 6.78, 3.0], [1.35, 0.95, 5.11], [5.03, 5.74, 0.03], [8.42, 7.45, 0.16], [7.72, 10.45, 0.92], [1.92, 9.79, 0.63], [9.09, 0.79, 6.18], [5.18, 4.21, 3.2], [5.36, 4.62, 7.68], [0.2, 4.72, 0.57], [4.52, 0.18, 3.03], [4.96, 7.69, 7.63], [7.69, 1.74, 3.45], [4.23, 2.3, 5.99], [6.04, 9.86, 5.61], [2.95, 2.96, 9.32], [10.53, 3.84, 5.18], [6.59, 1.73, 8.61], [2.6, 9.89, 7.66], [10.23, 2.77, 8.45], [2.28, 2.69, 1.94], [7.61, 6.32, 5.3], [2.08, 8.53, 4.08]]}}, "density": {"method": "The volume that VASP's r²SCAN+rVV10 gave after the learned potential's quench.", "known_error": "It was 4% from the measured density (root mean square) in 45 oxide glasses and dense films.", "g_per_cm3": 6.26}, "thermal_conductivity": {"method": "Calculated by the harmonic theory of Allen and Feldman, in r²SCAN+rVV10 without spin, by our plane-wave PAW DFT code. That relaxed the cell's atoms again at its volume, to 0.003 eV/Å, and found its force constants by perturbation theory, at 500 eV and Γ. They were interpolated to 4×4×4 wavevectors, with the long-ranged forces of the Born charges. A mode's diffusivity sums its couplings to the others by the heat flux, and we gave that sum's delta function a Gaussian's standard deviation of 1.1 meV, which is four spacings of the lower half of the modes. The modes have Bose–Einstein statistics, and the structure is frozen at every temperature. Anharmonicity, the long free paths of sound waves, any electrons' heat and a film's interfaces are left out.", "known_error": "It usually reads low, and it failed its check on films. For about 55 bulk oxide glasses at room temperature, it gave a median 0.8 of the measured value, and 0.65 to 1.1 for eight in ten. About a quarter of those were measured as diffusivities, which we multiplied by our own heat capacities. For 19 oxide and nitride films the median was 0.8 too, but that range was 0.5 to 1.6, and it predicted the changes between one laboratory's films no better than assuming none. In–Zn and In–Ga–Zn oxides read 0.45 to 0.75, and no oxide of Hf or Zr could be checked. Other temperatures are nearly unchecked, and the cold values can be much lower still, as Si₃N₄'s was at 100 K.", "at_300_k_w_per_m_k": 0.825, "along_x_y_and_z_at_300_k_w_per_m_k": [0.841, 0.802, 0.833], "by_temperature_w_per_m_k": {"100 K": 0.436, "150 K": 0.589, "200 K": 0.696, "250 K": 0.772, "300 K": 0.825, "400 K": 0.892, "500 K": 0.929, "600 K": 0.951}}, "dielectric_response": {"method": "Perturbation theory in r²SCAN+rVV10 by our DFT code, on a shifted 2×2×2 mesh, with the ions' part from the harmonic modes at Γ. One soft mode can dominate that part in a cell.", "known_error": "These weren't themselves checked against measurements. In 356 oxide cells both constants were a median 2% above those of a method in VASP, whose static constant erred by about 25% against measured oxides. That one was 1.6 to 1.8 times too high for five of nine films with much La or Zr, and only 0.4 to 0.6 of the four highest measured constants, those of Nb₂O₅, SrTa₂O₆, LaLuO₃ and a bismuth borate.", "electronic_dielectric_constant": 4.16, "static_dielectric_constant": 14.0, "mean_born_charges_e": {"Ga": 3.25, "Ge": 3.69, "O": -2.04, "Sn": 4.15}}, "run_times": ["r²SCAN+rVV10 relaxation, perturbation theory with a field and Allen–Feldman sums in our DFT code (98 atoms): 601 s on 16 vCPUs (AMD EPYC)."]}